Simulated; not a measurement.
{"formula": "Y6ZrO12", "space_group": "R-3", "property": "magnetic ground state among collinear orders", "method": {"name": "r²SCAN", "program": "dft", "known_error": "On insulators without a U in our tests, it told rightly whether a magnet has a net moment or is an antiferromagnet in 124 of 135, missed measured ordered moments by 0.4 μB on average, and gave an order to 9 of 22 that really have none. Its competing phases and elements may have used any of our builds. Put on one zero, their energies agreed within 0.13 meV per atom in nine of ten, but about one magnetic run in fifty ended in another state."}, "notes": ["The moments are spins alone, and a site's is that within a sphere whose radius is about 0.4 of its atom's shortest bond.", "A label such as O2 counts that element's sites, in the structure's order.", "Where the moments lie on non-metals, the gap in r²SCAN can be far narrower than a hybrid functional's."], "caution": "Some of these results are doubtful; see the notes after them.", "structure": {"cell": {"a": 9.898, "c": 9.268}, "sites": [["Y", "18f", 0.0588, 0.2649, 0.655], ["Zr", "3a", 0, 0, 0], ["O", "18f", 0.0403, 0.2039, 0.8918], ["O", "18f", 0.0475, 0.2263, 0.3981]], "relaxed_in": "r²SCAN", "starting_structure": "a calculated one from the Alexandria database"}, "values": {"magnetic_order": "ferromagnetic", "kind_of_order_is_decided_in_this_method": true, "net_moment_μB_per_formula_unit": 2.0, "magnetisation_T": 0.089, "site_moments_μB": {"O2": [0.44, 0.1]}, "list_of_orders_from_another_structure_or_filling": [{"order": "parallel spins", "energy_meV_per_magnetic_atom": 0}, {"order": "parallel spins (0.3 μB on only 2/3 of the O)", "energy_meV_per_magnetic_atom": 42}, {"order": "spins opposed in none of the O2–O2 pairs at 2.63 Å, all at 2.75 Å and none at 3.50 Å", "energy_meV_per_magnetic_atom": 43}, {"order": "spins opposed in 1/3 of the O2–O2 pairs at 2.63 Å, 2/3 at 2.75 Å and 2/3 at 3.50 Å", "energy_meV_per_magnetic_atom": 46}, {"order": "spins opposed in all of the O2–O2 pairs at 2.63 Å, none at 2.75 Å and none at 3.50 Å (0.2 μB on O)", "energy_meV_per_magnetic_atom": 76}]}, "ground_state": {"method": "r²SCAN", "program": "dft", "energy_above_hull_meV_per_atom": 76}, "notes_on_the_results": {"notes": ["By their coarse meshes of k-points, the list's energies can be several meV off.", "The runs in the list of orders had another structure, spin state or filling of the orbitals than the ground state, so their energies don't measure the coupling of its spins.", "This is the lowest state found from eight collinear starts. The list's distances and energies, per magnetic atom, are from rougher runs with fewer k-points, on the structure to which parallel spins first relaxed. With the two compared states relaxed and with the full k-points, the best other state (spins opposed in none of the pairs at 2.63 Å, all at 2.75 Å and all at 3.50 Å) lies 8.2 meV per magnetic atom higher. The gap depends on the magnetic order: on the k-points of the final runs in r²SCAN, an order with opposed spins at +8.2 meV per magnetic atom has a gap about 0.3 eV wider than the given order's. The list leaves out further states. The atoms that count as magnetic here are 1/3 of the O.", "Parallel spins end 16.1 meV per magnetic atom lower from a later start than from their first one, which may come from another structure, other moments or another filling of the orbitals.", "A distortion to a lower symmetry strains the crystal by up to 1.9% and shifts atoms by up to 0.09 Å, which is averaged out in the structure that is given."]}}